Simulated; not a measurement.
{"formula": "NbCrNi6", "space_group": "Pmm2", "property": "Bader charges", "method": {"name": "r²SCAN, with Bader's analysis of the density", "program": "our DFT code", "known_error": "In our tests on over 100 crystals, our DFT code's and VASP's mean charges of an element differed by 0.01 e in the median, and by about 0.3 e at most, in perchlorates, where our DFT code's match a calculation with all the electrons."}, "notes": ["A Bader charge is not an oxidation state: in a salt it's usually smaller, and in an alloy it also counts how the atoms share the space.", "Our own script averages the atoms' charges, and gives any maximum of the density on a bond between two like atoms of a non-metal or metalloid to those atoms.", "Electrons between the atoms, as in an electride, count as an atom's unless the density has a maximum there.", "The remaining notes are on the crystal's structure and ground state.", "r²SCAN puts the magnetic metals Cr, Fe and Co too low in energy beside many of their compounds, so one that has been made can seem unstable, most of all where that element is among its competing phases.", "r²SCAN can give a metal moments that are too large, or that the real one lacks, and can choose the wrong order."], "structure": {"cell": {"a": 4.125, "b": 5.048, "c": 4.425}, "sites": [["Nb", "1a", 0, 0, 0], ["Cr", "1d", 0.5, 0.5, 0.3108], ["Ni", "1b", 0, 0.5, 0.9907], ["Ni", "1c", 0.5, 0, 0.348], ["Ni", "2g", 0, 0.2567, 0.4941], ["Ni", "2h", 0.5, 0.2593, 0.8164]], "relaxed_in": "r²SCAN", "starting_structure": "a guess, made by putting other elements into another crystal's structure, and relaxing or resizing it with learned potentials"}, "values": {"mean_charges_e": {"Nb": 1.27, "Cr": 0.87, "Ni": -0.36}, "mean_basin_volumes_Å3": {"Nb": 12.2, "Cr": 9.9, "Ni": 11.7}}, "ground_state": {"method": "r²SCAN", "program": "our DFT code", "energy_above_hull_meV_per_atom": 23, "magnetic_order": "antiferromagnetic"}, "run_times": {"this_property": ["Our DFT code, r²SCAN single point with Bader charges (16 atoms, 8×8×8 k-mesh, spin-polarised): 2.5 min on 16 vCPUs (AMD EPYC)."]}}